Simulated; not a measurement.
{"material": "ZrO2 with Y on 6.25% of the cation sites and compensating vacancies on 1.56% of the O sites, as a (001) film at +2% biaxial strain", "series": ["Fluorite oxides with 2 Y on cation sites and 1 anion vacancy, in a cell of 32 formula units, as a (001) film at +2% strain: the host changes", "ZrO2 with 2 X on cation sites and 1 anion vacancy, in a cell of 32 formula units, as a (001) film at +2% strain: the element X changes", "ZrO2 with 2 Y on cation sites and 1 anion vacancy, in a cell of 32 formula units, as a (001) film: the strain changes", "ZrO2 with 2n Y on cation sites and n anion vacancies, in a cell of 32 formula units, as a (001) film at +2% strain: the number n changes"], "method": "Plane-wave PAW DFT in our DFT code, with static nuclei, in a neutral periodic cell of 32 formula units, Zr30Y2O63. Structures were searched with the learned potential PET-MAD, which also proposed the steps, and relaxed on r²SCAN+rVV10's forces at the k-point (¼, ¼, ¼). Values in r²SCAN, PBEsol and LDA are each relaxed again in that functional, on its own lattice, and HSE06's are single points on the r²SCAN+rVV10 structures. Energies, gaps and charges are taken on four k-points that include Γ, after a search for lower electronic states, which also tries spin in the main method, and in the others if the gap is narrow. A gap is between the last filled and the first empty level there, a defect's included. The smooth cutoff is centred at 570 eV, or 510 eV in HSE06. The film is a bulk cell with no surfaces, whose plane is held at this strain from the same composition's stress-free polar phase (positive is tensile). It can stretch and shear out of that plane. The polar phase's long axis is a, its polar and spacer layers alternate along b, and its polar axis is c. Space groups are those of the pure oxides. The starting state was tested for a plateau by relaxing its atoms further, towards 0.001 eV/Å, and then its cell if they moved, and any fall of over 0.5 meV per formula unit was kept. The reversed states and any minimum on a route weren't tested so. The cations are in one fixed quasi-random arrangement. Coordinations are Hoppe's effective ones, with their weighted bond lengths. The dopants' and vacancies' sites aren't searched again in the reversed state, so it can differ in energy. Uniform reversal is a climbing elastic band on which the rows of anions along c are held in step, as is the ions' net shift along a and b. The atoms are otherwise free. A barrier is its top over the starting state. That top wasn't tested for a second unstable direction, so a lower way may lie beside it. The polarisation is half the charge that a reversal moves along c, by Berry phases. Those phases, and the images' and the reversed state's energies, are at (¼, ¼, ¼). The steepest slope is the field along c at which the band's own path would run downhill throughout. Nothing is relaxed in a field, so it only estimates the intrinsic coercive field. Real films switch by nuclei and moving walls, at lower fields. The free path holds no atoms, and its barrier depends on the cell's size. It was searched with PET-MAD, on which its way between the saddles rests. The other methods have only the saddle that is highest in the main one.", "known_errors": ["The checks against measurements give mean differences, for r²SCAN+rVV10 unless another method is named. Our marks were set beforehand. A value's is in brackets, and changes between compositions or stresses have to be within 50% of their size, with 80% going the right way.", "The polarisation by the tetragonal route, against spontaneous ones inferred from Y-doped HfO2 films: 12% off on 3 values (mark 20%). This met our marks.", "That polarisation, against √3 times the remanent one of (111) HfO2 films with Ce, Y or Zr: 2.1 times as large on 5 values (mark 20%); the changes are 46% off; 2 of 2 go the right way. This missed our marks. A remanent value counts only the part of a film that is polar and switches.", "The steepest slope of a uniform reversal's energy against its polarisation, on the route where it's least, against the coercive fields along c of (111) HfO2 films with Ce, Y or Zr: 7.7 times as large on 5 values (mark 50%). This missed our marks. Films switch by nuclei and moving walls.", "Barriers have no measured values. Other dopants weren't checked, nor the effects of vacancies or strain.", "VASP's r²SCAN+rVV10 differs by 4% on 22 barriers (of 74 meV per formula unit on average).", "In undoped crystals, on 24 barriers (of 106 meV per formula unit on average), the differences from the RPA are 5% for r²SCAN+rVV10, 7% for r²SCAN, 5% for PBEsol, 9% for LDA and 12% for HSE06.", "The free path is searched twice, the second time harder, and the lower sound one is kept. ", "Our DFT code warns that the Berry phases' mesh is coarse, but 2×2×4 k-points changed 15 polarisations by 0.3% at most.", "Another quasi-random arrangement of the dopants changed 48 uniform barriers by 11% on average, and 37 meV per formula unit at most."], "doubts": ["Some of these results are doubtful; see the notes after them."], "starting_state": {"r²SCAN+rVV10": {"a_b_c_A": [5.386, 5.178, 5.052], "angles_deg": [89.7, 90.0, 90.0], "volume_per_cation_site_A3": 35.22, "by_element": {"Y": {"coordination": 6.3, "bond_A": 2.278, "bader_charge_e": 2.25}, "Zr": {"coordination": 6.5, "bond_A": 2.153, "bader_charge_e": 2.69}, "O": {"coordination": 3.3, "bond_A": 2.159, "bader_charge_e": -1.35}}, "mean_anion_shifts_from_fluorite_A": {"tetragonal_along_a": 0.371, "polar_along_c": 0.247, "antipolar_along_c": 0.249}, "mean_stress_in_the_plane_GPa": 7.7}, "gap_eV": {"r²SCAN+rVV10": 3.72, "HSE06": 4.82}}, "uniform_reversal": {"by the tetragonal structure": {"motion": "The threefold oxygens go back through their fluorite sites, and the same layers end polar.", "barrier_meV_per_formula_unit": {"r²SCAN+rVV10": 32.9, "r²SCAN": 31.9, "PBEsol": 34.7, "LDA": 34.6, "HSE06": 34.0}, "polarisation_uC_per_cm2": {"r²SCAN+rVV10": 40.9, "r²SCAN": 38.2, "PBEsol": 42.1, "LDA": 45.4}, "reversed_state's_energy_meV_per_formula_unit": {"r²SCAN+rVV10": 12.6, "r²SCAN": 12.3, "PBEsol": 11.5, "LDA": 11.5}, "no_field": "In r²SCAN+rVV10, r²SCAN, PBEsol and LDA the band takes another way, or is too irregular for one.", "r²SCAN+rVV10": {"tetragonal_minimum": "none, so the band may pass by other structures", "note": "A structure on the way lies below both polar states, so they're only metastable against it.", "anions'_mean_travel_against_the_cations_A": 0.485, "effective_charge_of_an_anion_over_that_travel_e": -1.88, "images": {"charge_switched_uC_per_cm2": [0.0, 4.8, 10.7, 17.0, 23.5, 29.4, 35.1, 39.2, 44.2, 42.6, 42.2, 42.4, 41.9, 41.4, 41.5, 44.0, 49.2, 56.2, 63.2, 69.8, 75.9, 81.8], "energy_meV_per_formula_unit": [0.0, 3.9, 11.8, 17.3, 16.0, 6.1, -8.6, -24.3, -30.8, -19.2, -5.7, 7.6, 17.5, 22.9, 25.8, 28.0, 31.0, 32.8, 30.6, 23.8, 16.1, 12.6], "largest_force_left_eV_per_A": 0.05}}, "top": {"r²SCAN+rVV10": {"a_b_c_A": [5.386, 5.178, 5.058], "angles_deg": [90.7, 90.2, 90.0], "volume_per_cation_site_A3": 35.26, "by_element": {"Y": {"coordination": 6.6, "bond_A": 2.282, "bader_charge_e": 2.25}, "Zr": {"coordination": 5.9, "bond_A": 2.136, "bader_charge_e": 2.69}, "O": {"coordination": 3.0, "bond_A": 2.144, "bader_charge_e": -1.35}}, "mean_anion_shifts_from_fluorite_A": {"tetragonal_along_a": 0.33, "polar_along_c": -0.083, "antipolar_along_c": -0.081}, "mean_stress_in_the_plane_GPa": 7.4}, "gap_eV": {"r²SCAN+rVV10": 4.07, "HSE06": 5.16}}}, "with the layers changing roles": {"motion": "The spacer layers turn polar as the polar ones turn into spacers. Halfway is the Pbcn structure, or the tetragonal one where the antipolar shift vanishes.", "barrier_meV_per_formula_unit": {"r²SCAN+rVV10": 14.2, "PBEsol": 12.8}, "HSE06_along_the_band": {"about": "The r²SCAN+rVV10 top is image 4, where the start is 0. HSE06 was run on each inner image whose r²SCAN+rVV10 energy over the start is positive and exceeds 80% of HSE06's at that top, and its highest counts as its top. Its own path wasn't relaxed.", "energy_by_image_meV_per_formula_unit": {"2": 1.3, "3": 3.5, "4": 4.2, "5": 4.2, "6": -8.7, "17": -12.9, "18": -7.9, "19": -2.4, "20": 3.6, "21": 4.9, "22": 5.9, "the band's end": 7.7}}, "polarisation_uC_per_cm2": {"r²SCAN+rVV10": 40.4, "PBEsol": 41.3, "LDA": 45.0}, "steepest_slope_as_a_field_there_and_back_MV_per_cm": {"r²SCAN+rVV10": [19.7, 19.2], "PBEsol": [22.2, 25.1]}, "reversed_state's_energy_meV_per_formula_unit": {"r²SCAN+rVV10": 9.4, "PBEsol": 9.7, "LDA": 11.3}, "no_field": "In LDA the band takes another way, or is too irregular for one.", "antipolar_shift_near_halfway_A": {"r²SCAN+rVV10": 0.25, "PBEsol": 0.26, "LDA": 0.25}, "r²SCAN+rVV10": {"note": "A structure on the way lies below both polar states, so they're only metastable against it.", "anions'_mean_travel_against_the_cations_A": 0.48, "effective_charge_of_an_anion_over_that_travel_e": -1.88, "images": {"charge_switched_uC_per_cm2": [0.0, 2.5, 5.1, 8.2, 12.0, 11.9, 21.9, 29.7, 35.4, 38.9, 41.1, 42.3, 44.7, 47.2, 50.6, 54.7, 58.9, 62.9, 66.7, 69.0, 73.4, 74.6, 77.6, 80.9], "energy_meV_per_formula_unit": [0.0, 1.5, 5.4, 10.2, 14.2, 14.1, 9.1, -2.3, -17.3, -29.7, -38.8, -44.0, -42.1, -30.5, -18.0, -6.0, 1.7, 4.9, 6.8, 10.6, 12.9, 12.6, 10.7, 9.4], "largest_force_left_eV_per_A": 0.07}}, "top": {"r²SCAN+rVV10": {"a_b_c_A": [5.386, 5.178, 5.083], "angles_deg": [89.9, 92.5, 90.0], "volume_per_cation_site_A3": 35.41, "by_element": {"Y": {"coordination": 6.4, "bond_A": 2.278, "bader_charge_e": 2.25}, "Zr": {"coordination": 6.2, "bond_A": 2.136, "bader_charge_e": 2.69}, "O": {"coordination": 3.2, "bond_A": 2.144, "bader_charge_e": -1.35}}, "mean_anion_shifts_from_fluorite_A": {"tetragonal_along_a": 0.377, "polar_along_c": 0.177, "antipolar_along_c": 0.225}, "mean_stress_in_the_plane_GPa": 5.5}, "gap_eV": {"r²SCAN+rVV10": 3.83, "HSE06": 4.94}}}, "across the cation planes": {"motion": "The threefold oxygens go on through a plane of cations, by the Pbcm structure. That moves charge the opposite way to the other two routes.", "barrier_meV_per_formula_unit": {"r²SCAN+rVV10": 140.0, "r²SCAN": 157.6, "PBEsol": 142.1, "LDA": 130.8, "HSE06": 179.3}, "polarisation_uC_per_cm2": {"r²SCAN+rVV10": 69.3, "r²SCAN": 71.5, "PBEsol": 68.8, "LDA": 67.2}, "steepest_slope_as_a_field_there_and_back_MV_per_cm": {"r²SCAN+rVV10": [14.7, 13.9], "r²SCAN": [15.7, 15.1], "PBEsol": [14.9, 14.4], "LDA": [14.7, 13.9]}, "reversed_state's_energy_meV_per_formula_unit": {"r²SCAN+rVV10": 3.1, "r²SCAN": 3.3, "PBEsol": 2.9, "LDA": 2.7}, "r²SCAN+rVV10": {"anions'_mean_travel_against_the_cations_A": 0.75, "effective_charge_of_an_anion_over_that_travel_e": -2.07, "images": {"charge_switched_uC_per_cm2": [0.0, 8.5, 19.3, 33.1, 50.2, 69.2, 87.8, 105.0, 119.2, 130.2, 138.6], "energy_meV_per_formula_unit": [0.0, 7.9, 35.8, 79.7, 121.4, 140.0, 122.4, 80.6, 37.3, 10.7, 3.1], "largest_force_left_eV_per_A": 0.08}}, "top": {"r²SCAN+rVV10": {"a_b_c_A": [5.386, 5.178, 4.89], "angles_deg": [90.4, 90.0, 90.0], "volume_per_cation_site_A3": 34.09, "by_element": {"Y": {"coordination": 6.3, "bond_A": 2.289, "bader_charge_e": 2.24}, "Zr": {"coordination": 6.3, "bond_A": 2.155, "bader_charge_e": 2.67}, "O": {"coordination": 3.1, "bond_A": 2.149, "bader_charge_e": -1.34}}, "mean_anion_shifts_from_fluorite_A": {"tetragonal_along_a": 0.358, "polar_along_c": 0.602, "antipolar_along_c": 0.602}, "mean_stress_in_the_plane_GPa": 8.8}, "gap_eV": {"r²SCAN+rVV10": 3.37, "HSE06": 4.47}}}}, "easiest_uniform_route": {"r²SCAN+rVV10": "with the layers changing roles", "PBEsol": "with the layers changing roles"}, "lowest_free_path_found": {"search": "PET-MAD relaxed 14 paths, towards 3 reversed states. The one that was kept, by its r²SCAN+rVV10 top, began as the route with the layers changing roles, taken as a moving front. It has 2 high summits in PET-MAD, of which r²SCAN+rVV10 refined 1.", "barrier_meV_per_formula_unit": {"r²SCAN+rVV10": 10.9, "r²SCAN": 5.9, "PBEsol": 9.3, "LDA": 15.8}, "PET-MAD": {"deepest_well_on_the_way_under_both_polar_states_meV_per_formula_unit": 56}, "r²SCAN+rVV10": {"barrier_eV_per_cell": 0.35, "barrier_over_the_lowest_uniform_one": 0.77, "rows_of_oxygen_at_the_top": {"under a fifth of the way": 13, "on their way": 3, "over four fifths of the way": 0}}, "top": {"r²SCAN+rVV10": {"a_b_c_A": [5.386, 5.178, 5.081], "angles_deg": [89.8, 92.6, 90.0], "volume_per_cation_site_A3": 35.39, "by_element": {"Y": {"coordination": 6.5, "bond_A": 2.287, "bader_charge_e": 2.25}, "Zr": {"coordination": 6.2, "bond_A": 2.138, "bader_charge_e": 2.69}, "O": {"coordination": 3.2, "bond_A": 2.146, "bader_charge_e": -1.35}}, "mean_anion_shifts_from_fluorite_A": {"tetragonal_along_a": 0.379, "polar_along_c": 0.177, "antipolar_along_c": 0.234}, "mean_stress_in_the_plane_GPa": 5.4}, "gap_eV": {"r²SCAN+rVV10": 3.97, "HSE06": 5.08}}}, "changes": {"from": "ZrO2 with Y on 6.25% of the cation sites and compensating vacancies on 1.56% of the O sites, as a (001) film at 0% biaxial strain", "the barrier to uniform reversal by the tetragonal structure, in meV per formula unit": {"r²SCAN+rVV10": 1.0, "r²SCAN": 0.2, "PBEsol": 3.3, "LDA": 6.8, "HSE06": 2.6, "methods_agree_on_the_sign": "too close to tell"}, "the barrier to uniform reversal with the layers changing roles, in meV per formula unit": "Not compared, as the two cases' bands pass by different structures halfway.", "the barrier to uniform reversal across the cation planes, in meV per formula unit": {"r²SCAN+rVV10": 4.3, "r²SCAN": 10.1, "PBEsol": 3.0, "LDA": -6.3, "HSE06": 11.7, "methods_agree_on_the_sign": "no"}, "the barrier on the lowest free path found, in meV per formula unit": {"r²SCAN+rVV10": -17.1, "r²SCAN": -22.2, "PBEsol": -18.4, "LDA": -7.9, "methods_agree_on_the_sign": "yes", "note": "The two paths lead to different reversed states, by different routes, which the methods can rank differently."}, "the polarisation that reverses by the tetragonal structure, in μC/cm²": {"r²SCAN+rVV10": -7.1, "r²SCAN": -8.0, "PBEsol": -6.7, "LDA": -4.8, "methods_agree_on_the_sign": "yes"}, "the polarisation that reverses across the cation planes, in μC/cm²": {"r²SCAN+rVV10": 2.7, "r²SCAN": 3.6, "PBEsol": 2.3, "LDA": 0.4, "methods_agree_on_the_sign": "yes"}}, "r²SCAN+rVV10_structure_at_the_top_with_the_layers_changing_roles": {"cell_A": [[10.772, 0.0, 0.0], [0.0, 10.356, 0.0], [-0.44, 0.019, 10.157]], "fractional_positions": {"Y": "0.0137 0.0088 0.0090; 0.2329 0.5133 0.2613", "Zr": "0.0121 0.0090 0.4969; 0.9841 0.2564 0.2624; 0.9809 0.2452 0.7539; 0.0103 0.5090 0.0001; 0.0188 0.5102 0.5068; 0.9837 0.7419 0.2500; 0.9868 0.7554 0.7632; 0.2362 0.9931 0.2676; 0.2298 0.0017 0.7479; 0.2604 0.2274 0.9875; 0.2619 0.2391 0.4980; 0.2365 0.4928 0.7641; 0.2581 0.7398 0.9986; 0.2711 0.7402 0.5085; 0.5146 0.0166 0.0079; 0.5146 0.0071 0.5005; 0.5068 0.2522 0.2707; 0.4858 0.2462 0.7523; 0.5096 0.5116 0.9951; 0.5172 0.5174 0.5010; 0.4833 0.7460 0.2495; 0.4860 0.7602 0.7671; 0.7404 0.9961 0.2594; 0.7343 0.0038 0.7549; 0.7652 0.2399 0.0056; 0.7649 0.2396 0.5007; 0.7313 0.5099 0.2503; 0.7354 0.4940 0.7603; 0.7614 0.7393 0.9951; 0.7713 0.7394 0.5034", "O": "0.1690 0.1306 0.1281; 0.1093 0.1367 0.3733; 0.1440 0.1356 0.6212; 0.1153 0.1439 0.8702; 0.0725 0.3965 0.1644; 0.1628 0.3916 0.4245; 0.0674 0.4015 0.6791; 0.1761 0.4010 0.9341; 0.1290 0.6487 0.1212; 0.1107 0.6432 0.3802; 0.1674 0.6200 0.6232; 0.1068 0.6301 0.8715; 0.0723 0.9013 0.1909; 0.1794 0.9053 0.4362; 0.0672 0.9026 0.6659; 0.1675 0.8880 0.9046; 0.4116 0.1621 0.1181; 0.3655 0.1186 0.3718; 0.3970 0.1158 0.6234; 0.3594 0.1022 0.8752; 0.4096 0.3641 0.4008; 0.3181 0.3444 0.6703; 0.4145 0.3542 0.9179; 0.3877 0.6105 0.1245; 0.3690 0.6235 0.3824; 0.4172 0.6297 0.6265; 0.3578 0.6158 0.8742; 0.3189 0.8506 0.1644; 0.4211 0.8603 0.4099; 0.3229 0.8518 0.6729; 0.4222 0.8515 0.9301; 0.6549 0.1310 0.1294; 0.6167 0.1334 0.3804; 0.6457 0.1376 0.6286; 0.6062 0.1413 0.8800; 0.5568 0.4081 0.1652; 0.6616 0.3889 0.4057; 0.5659 0.3982 0.6661; 0.6671 0.3992 0.9224; 0.6361 0.6425 0.1247; 0.6119 0.6420 0.3754; 0.6659 0.6181 0.6186; 0.6098 0.6380 0.8724; 0.5660 0.9093 0.1771; 0.6770 0.8998 0.4247; 0.5699 0.9027 0.6680; 0.6647 0.9000 0.9181; 0.8993 0.1313 0.1317; 0.8603 0.1120 0.3786; 0.8948 0.1135 0.6257; 0.8537 0.1156 0.8748; 0.8147 0.3560 0.1712; 0.9187 0.3515 0.4256; 0.8187 0.3489 0.6661; 0.9187 0.3520 0.9160; 0.8848 0.6103 0.1238; 0.8599 0.6077 0.3757; 0.9154 0.6295 0.6224; 0.8572 0.6082 0.8732; 0.8194 0.8484 0.1646; 0.9232 0.8506 0.4151; 0.8179 0.8504 0.6719; 0.9130 0.8422 0.9203"}}, "notes_on_the_results": {"doubts": ["In r²SCAN, the reversed state of the route with the layers changing roles relaxed to a structure nearer to the monoclinic phase. It ended 0.10 Å rms from the pure monoclinic phase, with 0 atoms over 0.7 Å from its sites, and 12% of the way to the tetragonal phase.", "In r²SCAN+rVV10 the band with the layers changing roles passes through a structure 44 meV per formula unit below both polar states. The barrier that is given counts from the start, and the climb out of that structure is larger.", "On the route with the layers changing roles none of HSE06's inner points lies above the end, so it's given no barrier.", "In LDA the band with the layers changing roles settled on another way than in r²SCAN+rVV10, so its top (19.5 meV per formula unit) isn't counted as this route's barrier.", "In r²SCAN+rVV10 and PBEsol the band with the layers changing roles turns sharply at its highest image, which thus wasn't climbing when the band ended. So that barrier is only that image's height, and may be no saddle's.", "In PET-MAD the free path passes through a structure 56 meV per formula unit below both polar states. The barrier that is given counts from the start, and the climb out of that structure is larger.", "The structure found as the free path's top lies no higher than an end of its path in HSE06 (1.1 meV per formula unit), so it's no top there, and isn't given as a barrier."]}, "run_times": ["tighter r²SCAN+rVV10 relaxations of the phases in our DFT code, 6 runs (95 atoms): 41 to 78 s each on 8 vCPUs (AMD EPYC, Intel Xeon).", "one route's r²SCAN+rVV10 relaxations and elastic bands in our DFT code, with starts and steps from PET-MAD, 3 runs (95 atoms): 623 to 2,808 s each on 8 vCPUs (AMD EPYC, Intel Xeon).", "a search for paths with PET-MAD, and its r²SCAN+rVV10 saddles in our DFT code, 2 runs (95 atoms): 1,779 to 2,591 s each on 16 vCPUs (Intel Xeon).", "r²SCAN+rVV10 single points in our DFT code, with a search for lower electronic states and Bader charges (95 atoms): 4,479 s on 8 vCPUs (Intel Xeon).", "the phases, bands and saddle relaxed again in r²SCAN, in our DFT code, with steps from PET-MAD (95 atoms): 2,710 s on 8 vCPUs (Intel Xeon).", "tighter r²SCAN relaxations of the phases in our DFT code (95 atoms): 629 s on 8 vCPUs (Intel Xeon).", "r²SCAN single points in our DFT code, with a search for lower electronic states (95 atoms): 374 s on 8 vCPUs (AMD EPYC).", "the phases, bands and saddle relaxed again in PBEsol, in our DFT code, with steps from PET-MAD (95 atoms): 2,715 s on 8 vCPUs (Intel Xeon).", "tighter PBEsol relaxations of the phases in our DFT code (95 atoms): 647 s on 8 vCPUs (Intel Xeon).", "PBEsol single points in our DFT code, with a search for lower electronic states (95 atoms): 139 s on 8 vCPUs (AMD EPYC).", "the phases, bands and saddle relaxed again in LDA, in our DFT code, with steps from PET-MAD (95 atoms): 4,749 s on 8 vCPUs (Intel Xeon).", "tighter LDA relaxations of the phases in our DFT code (95 atoms): 252 s on 8 vCPUs (Intel Xeon).", "LDA single points in our DFT code, with a search for lower electronic states (95 atoms): 342 s on 8 vCPUs (Intel Xeon).", "HSE06 single points in our DFT code, with a search for lower electronic states (95 atoms): 2,430 s on 16 vCPUs (AMD EPYC).", "r²SCAN+rVV10 single points in our DFT code, with a search for lower electronic states and Berry phases (95 atoms): 9,271 s on 8 vCPUs (Intel Xeon).", "r²SCAN single points in our DFT code, with a search for lower electronic states and Berry phases (95 atoms): 938 s on 8 vCPUs (AMD EPYC).", "PBEsol single points in our DFT code, with a search for lower electronic states and Berry phases (95 atoms): 1,129 s on 8 vCPUs (Intel Xeon).", "LDA single points in our DFT code, with a search for lower electronic states and Berry phases (95 atoms): 1,702 s on 8 vCPUs (Intel Xeon).", "HSE06 single points in our DFT code, with a search for lower electronic states, 2 runs (95 atoms): 13 to 72 s each on one H100."]}